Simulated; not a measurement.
{"formula": "YSc3Ag4", "space_group": "P4/mmm", "property": "relaxed structure and formation energy", "method": {"name": "r²SCAN", "program": "dft", "known_error": "On alloys and other crystals with few anions or none in our tests, it missed measured formation enthalpies by 0.05 eV per atom and volumes by 1.5% on average. Its competing phases and elements may have used any of our builds. Put on one zero, their energies agreed within 0.13 meV per atom in nine of ten, but about one magnetic run in fifty ended in another state."}, "notes": ["A learned potential took the relaxation's first steps, and DFT finished it. No distortion of lower symmetry was looked for, except any that an order of spins or orbitals brings, so the crystal may be unstable against one.", "The hull is built from a list of measured and predicted phases of these elements, in the same method. Most of those were relaxed by a learned potential and then loosely by DFT, which in a few left the potential's cell as it was.", "In our tests the cohesive energies of 22 transition metals missed by 0.4 eV per atom on average, and a compound carries its elements' errors in proportion.", "The states at the Fermi level are averaged over about 0.1 eV.", "A label such as Sc1 counts that element's sites, in the structure's order.", "The formation energy is relative to hcp Y (ferromagnetic in r²SCAN, unlike the real metal; the moments lower that metal by about 40 meV per Y atom), hcp Sc (ferromagnetic in r²SCAN, unlike the real metal; the moments lower that metal by about 40 meV per Sc atom) and fcc Ag.", "Our list of phases has no other structure of this formula, so none was compared."], "values": {"formation_energy_eV_per_atom": -0.274, "energy_above_hull_meV_per_atom": 6, "cohesive_energy_eV_per_atom": 3.73, "band_gap_eV": 0.0, "states_at_fermi_level_per_eV_per_atom": 0.68, "unenhanced_sommerfeld_coefficient_mJ_per_K2_per_mol_of_atoms": 1.59, "density_g_per_cm3": 6.52, "volume_Å3_per_atom": 20.86, "magnetic_order": "none", "dimensions_of_bonding": 3, "is_polar": false, "nearest_neighbours_Å": {"Sc–Ag": 2.93, "Y–Ag": 3.15}, "neighbours": {"Y": "8 Ag at 3.15 Å, 4 Y at 3.47 Å and 2 Sc at 3.58 Å", "Sc1": "8 Ag at 2.97 Å and 6 Sc (2 at 3.36 and 4 at 3.47 Å)", "Sc2": "8 Ag (4 at 2.93 and 4 at 2.97 Å), 5 Sc (1 at 3.36 and 4 at 3.47 Å) and 1 Y at 3.58 Å", "Ag1": "4 Sc at 2.93 Å, 4 Y at 3.15 Å and 5 Ag (1 at 3.28 and 4 at 3.47 Å)", "Ag2": "8 Sc at 2.97 Å and 6 Ag (1 at 3.28, 1 at 3.37 and 4 at 3.47 Å)"}, "lowest_mixture_of_other_formulas": [{"formula": "ScAg", "space_group": "Pm-3m", "share_of_atoms": 0.75, "formation_energy_eV_per_atom": -0.266, "structure_is_from": "the Materials Project"}, {"formula": "YAg", "space_group": "Pm-3m", "share_of_atoms": 0.25, "formation_energy_eV_per_atom": -0.323, "structure_is_from": "the Materials Project"}], "energy_above_that_mixture_meV_per_atom": 6}, "structure": {"cell": {"a": 3.467, "c": 13.881}, "sites": [["Y", "1a", 0, 0, 0], ["Sc", "1b", 0, 0, 0.5], ["Sc", "2g", 0, 0, 0.258], ["Ag", "2h", 0.5, 0.5, 0.1423], ["Ag", "2h", 0.5, 0.5, 0.3787]], "relaxed_in": "r²SCAN", "before_relaxation": {"source": "a calculated one from the Alexandria database", "space_group": "P4/mmm", "cell": {"a": 3.484, "c": 13.959}, "sites": [["Y", "1a", 0, 0, 0], ["Sc", "1b", 0, 0, 0.5], ["Sc", "2g", 0, 0, 0.2581], ["Ag", "2h", 0.5, 0.5, 0.1417], ["Ag", "2h", 0.5, 0.5, 0.3788]]}}, "notes_on_the_results": {"notes": ["The relaxed crystal is itself among the listed phases, one from Alexandria.", "No lower state came from starting with parallel or opposed spins."]}, "run_times": {"relaxation_and_ground_state": ["The learned potential PET-MAD, first guess at the structure, which DFT may not use (8 atoms): 10 s on 4 vCPUs (AMD EPYC).", "r²SCAN single point, 12 runs: from 8 s (8 atoms, 196 k-points, light settings) to 32 s (16 atoms, 98 k-points, spin-polarised, light settings) on 4 vCPUs (AMD EPYC), summing to 3.3 min.", "r²SCAN single point (16 atoms, 128 k-points, spin-polarised, light settings): 20 s on 16 vCPUs (AMD EPYC).", "r²SCAN relaxation (8 atoms, 256 k-points, 4 steps): 19 s on 4 vCPUs (AMD EPYC).", "r²SCAN single point with band energies (8 atoms, 256 k-points, bands at 145 k-points): 20 s on 4 vCPUs (AMD EPYC).", "Together these used 22 vCPU-minutes."]}}